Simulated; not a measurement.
{"formula": "NpO2(SeO3)", "space_group": "P2_1/m", "property": "phonon spectrum", "method": {"name": "harmonic phonons by finite displacements in r²SCAN+rVV10", "program": "The DFT code for the forces and phonopy 4.13 for the interpolation, with our own scripts for the force constants and sums"}, "notes": ["The force constants are from frozen waves at 8 distinct wavevectors, on a superlattice that is at least 8 Å across.", "The LO–TO splitting is from Born charges and ε∞ found by perturbation theory with PBEsol+U, on the crystal as relaxed in PBEsol+U, with a U of 4 eV on Np, so the longitudinal modes and the highest frequency are less sure than the rest.", "The zone's boundary is listed only where a wave doubles the cell.", "The dispersion's lines are in the reciprocal axes of the conventional cell, and run from Γ up to the wave that doubles the primitive cell. A point with * is interpolated, which is least sure for the lowest branches, and can make a real mode imaginary. At ζ = 0 the longitudinal modes have their shift for that direction. On a superlattice under 10 Å across, a low mode with * can be off by half or more, as one was in our test of HfVGe.", "A negative frequency is an imaginary one.", "Wavevectors q are in the reciprocal axes of the conventional cell.", "The vibrations are calculated without spin–orbit coupling, which can shift them with such heavy atoms.", "We haven't tested the vibrations of any compound of Np, Pu, Am or Cm against measurement.", "The remaining notes are on the crystal's structure and ground state.", "A partly filled 5f shell has several states in r²SCAN, and a calculation can end in one that is up to 0.1 eV per atom above the lowest, with another gap and another ranking of the magnetic orders.", "The ground state's moments on neptunium are the spins alone, without the orbital moments that spin–orbit coupling brings. The real moments on neptunium, and their order, may be quite different, or they may vanish.", "r²SCAN puts the filled 5f levels of neptunium too high and the empty ones too low, so the real gap may be much wider than r²SCAN's, as it was by 1.5 to 2 eV in our tests of three dioxides.", "With spin–orbit coupling a gap in r²SCAN+rVV10 is usually too narrow, so it needn't be nearer the real one than the gap without.", "r²SCAN+rVV10 can choose the wrong magnetic order, or give one to a crystal that really has none."], "caution": "Some of these results are doubtful; see the notes after them.", "structure": {"cell": {"a": 4.201, "b": 9.259, "c": 5.26, "beta": 91.66}, "sites": [["Np", "2a", 0, 0, 0], ["Se", "2e", 0.4097, 0.25, 0.6718], ["O", "2e", 0.029, 0.25, 0.7792], ["O", "4f", -0.005, 0.596, 0.7136], ["O", "4f", 0.4902, 0.6036, 0.1428]], "relaxed_in": "r²SCAN+rVV10", "starting_structure": "a measured one from the Crystallography Open Database"}, "values": {"has_imaginary_modes": null, "most_imaginary_frequency_cm-1": null, "most_imaginary_at": null, "highest_frequency_cm-1": null, "optical_frequencies_at_gamma_cm-1": null, "frequencies_at_zone_boundary_cm-1": null, "dispersion_cm-1": null, "density_of_states": null, "mean_frequency_cm-1": null, "zero_point_energy_meV_per_atom": null, "vibrational_entropy_J_per_K_mol_atoms": null, "isochoric_heat_capacity_J_per_K_mol_atoms": null}, "ground_state": {"method": "r²SCAN+rVV10", "program": "dft", "energy_above_hull_meV_per_atom": 0, "magnetic_order": "antiferromagnetic", "kind_of_order_is_decided_in_this_method": false}, "notes_on_the_results": {"notes": ["Harmonic force constants are symmetric, but those from this crystal's frozen waves depart from that by up to 12 eV/Å², where under 0.01 is usual. So the waves' forces are unsound, perhaps because the electrons didn't keep one state as the atoms moved, and they don't show whether the crystal would distort. None of the spectrum's numbers counts as a value.", "There are imaginary modes at 8 of the 8 wavevectors that were calculated. The lowest calculated mode is 580i cm⁻¹ at q = (0, 1/2, 1/2). It has 97% of its kinetic energy on O. O moves furthest.", "The optical frequencies at Γ are without the shift of the longitudinal modes, which takes none above the highest.", "The sums over the modes don't count as values, since they need every mode to be real. With every imaginary mode, which is 10.6% of all, taken as a real one of the same size, the sums over the zone give a mean frequency of 375 cm⁻¹, a zero-point energy of 69.7 meV per atom, and at 298 K an entropy of 21.6 and a heat capacity of 18.7 J/(K·mol of atoms). The lowest gap in the spectrum runs from 544 to 586 cm⁻¹.", "In a magnet with a gap, an imaginary mode of over half the spectrum's highest frequency may mean that the electrons' calculated state is itself unstable, or nearly so, to another order of charges or orbitals. Its size may then be far off, and it needn't show that the real crystal distorts.", "The forces are those of its calculated antiferromagnetic order at 0 K.", "The remaining notes are on the crystal's structure and ground state.", "The magnetic order is undecided, since the lowest states are too close to rank with confidence.", "The gap depends on the order: in r²SCAN+rVV10 and on the same k-points, another state, with a net moment of 1.0 μB per formula unit, has a gap that is 0.10 eV narrower."], "on_the_method": {"known_error": "This calculation's forces are unsound, so the errors that the method had in our tests don't apply to it."}}, "run_times": {"this_property": ["r²SCAN+rVV10 single point, 108 runs (spin-polarised): from 4.2 min (28 atoms, 160 k-points) to 77 min (56 atoms, 80 k-points) on 16 vCPUs, summing to 52 h.", "r²SCAN+rVV10 single point, 2 runs (56 atoms, 80 k-points, spin-polarised): 59 to 63 min each on 32 vCPUs (Intel Xeon).", "PBEsol+U single point, 2 runs (28 atoms, 24 k-points, spin-polarised): 23 to 51 s each on 4 vCPUs (AMD EPYC).", "PBEsol+U search for the lowest filling of the orbitals (28 atoms, 8 k-points, spin-polarised, light settings): 2.6 min on 4 vCPUs (AMD EPYC).", "PBEsol+U relaxation, 3 runs (28 atoms, spin-polarised): from 66 s (20 k-points, 2 steps) to 4.5 min (24 k-points, 24 steps) on 16 vCPUs (AMD EPYC), summing to 8.4 min.", "PBEsol+U single point with band energies, 2 runs (28 atoms, 90 k-points, spin-polarised): 41 s (bands at 20 k-points) and 77 s (bands at 79 k-points) on 16 vCPUs (AMD EPYC).", "PBEsol+U DFPT permittivity and Born charges with their ground state (28 atoms, 40 k-points, 48-point k-mesh for the field's response in a reduced basis, spin-polarised): 8.3 min on 16 vCPUs (AMD EPYC).", "phonopy, phonon spectrum and thermal properties from given force constants (14 atoms): 4 s on 4 vCPUs (AMD EPYC).", "phonopy, phonon density of states from given force constants (14 atoms): 3 s on 4 vCPUs (AMD EPYC).", "phonopy, phonon dispersion from given force constants (14 atoms): 2 s on 4 vCPUs (AMD EPYC).", "Together these used 906 vCPU-hours."]}}